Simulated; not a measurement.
{"formula": "Mg8Ga", "space_group": "I4/mmm", "property": "surface energy and work function", "of": {"face": "(3 0 1)", "termination": "Mg8Ga, with Mg8Ga at 2.55 Å beneath it as cut"}, "method": {"name": "r²SCAN on a slab", "program": "dft", "known_error": "In our r²SCAN tests, work functions were 0.2 eV too low on average and up to 0.7 (37 faces of 16 crystals), and five elements' mean surface energies within 21% of measurement; compounds' are untested."}, "notes": ["The surface stress is rough: in our test on one face of a metal, it went from 0.8 to 1.9 N/m with the mesh and the thickness.", "The cut breaks 27.6 Mg–Mg (3.03 to 3.23 Å) and 7.9 Mg–Ga (3.07 Å) bonds per nm², for the two new faces together.", "The slab is bare and stoichiometric. A learned potential (PET-OMat) chose its cut and starting positions, from which r²SCAN relaxed it. A reconstruction may have been missed, and no other thickness was tried."], "values": {"surface_energy_J_per_m2": 0.6, "work_function_eV": 3.83, "tensile_surface_stress_averaged_over_directions_N_per_m": 1.2, "outer_atoms_move_out_from_slab_middle_A": {"Mg": 0.06, "Ga": -0.14}}, "structure": {"cell": {"a": 9.378, "c": 4.41}, "sites": [["Mg", "8h", 0.3384, 0.3384, 0], ["Mg", "8i", 0.3279, 0, 0], ["Ga", "2a", 0, 0, 0]], "relaxed_in": "r²SCAN", "starting_structure": "a calculated one from the Alexandria database", "slab": {"atoms": 45, "thickness_A": 12.8, "surface_cell": {"a": 9.37, "b": 9.37, "gamma": 60.1}}}, "ground_state": {"method": "r²SCAN", "program": "dft", "energy_above_hull_meV_per_atom": 35, "magnetic_order": "none"}, "run_times": {"this_property": ["The learned potential PET-OMat, first guess at the structure, which DFT may not use (9 atoms): 8 s on 4 vCPUs (Intel Xeon).", "The learned potential PET-OMat, screening and relaxations of candidate slabs, 3 runs (at most 112 atoms): from 38 s (1 face) to 2.6 min (12 faces) on 16 vCPUs (Intel Xeon), summing to 4.0 min.", "r²SCAN relaxation in a fixed cell, 5 runs (cell with vacuum, 4 steps): from 14 s (18 atoms, 81 k-points) to 32 s (54 atoms, 20 k-points) on 16 vCPUs, summing to 2.1 min.", "r²SCAN single point, 6 runs: from 20 s (45 atoms, 36 k-points, cell with vacuum) to 46 s (54 atoms, 42 k-points, cell with vacuum) on 16 vCPUs, summing to 3.2 min.", "r²SCAN single point, 3 runs (9 atoms): from 86 s (936 k-points) to 3.4 min (1,040 k-points) on 4 vCPUs (Intel Xeon), summing to 7.2 min.", "Together these used 2.9 vCPU-hours.", "These runs were for 5 cuts of its faces together."]}}